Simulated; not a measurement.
{"title": "On fluorinated α-Al₂O₃(0001), with 15.3 F per nm², one Al atom takes 2 N₂H₄", "sort": "ligand addition", "process": "A model of a step in thermal atomic layer etching. Materials and reagents are varied systematically, so this pair needn't be a known or workable etch.", "surface": "fluorinated α-Al₂O₃(0001), with 15.3 F per nm². The reacting atom is one of the top Al atoms, chosen for its bonds to F. It starts with 3 O and 3 F as neighbours, of which no F is terminal.", "notation": "Each energy is that of its equation's right side less the left, so it's negative where energy is released. What isn't in square brackets is a gas.", "series": [{"series": "On fluorides and fluorinated surfaces, a metal atom takes 2 N₂H₄", "what_changes": "the surface", "here": "fluorinated α-Al₂O₃(0001), with 15.3 F per nm²"}, {"series": "On fluorinated α-Al₂O₃(0001), with 15.3 F per nm², one Al atom takes 2 of a neutral base", "what_changes": "the ligand", "here": "N₂H₄"}, {"series": "On fluorinated α-Al₂O₃(0001), with 15.3 F per nm², one Al atom takes one N₂H₄ after another", "what_changes": "their number", "here": 2}], "method": {"slab": "The slab was cut from the bulk crystal, with 4 Al–O₃–Al layers, of which the lowest is held. Each outer Al and its three O were replaced by three F. Its back has the same ending, which is held too. For this record DFT relaxed all but the 28 held atoms of the slab's 126 (Al₄₂O₄₂F₄₂), in a periodic cell of 12.58 by 12.58 Å at 120° (1.37 nm²) that is 25 Å high.", "dft": "Plane-wave PAW DFT in our DFT code, with a cutoff of 570 eV (around which the plane waves fade out), the Γ point alone, Gaussian smearing of 0.02 eV and a dipole correction. Each gas is one molecule in a box, at the same cutoff. Structures were converged on r²SCAN+rVV10's own forces, to 0.03 eV/Å unless a doubt says otherwise, by our optimiser, in which a learned potential only chooses the next point. Each energy is then a single point with a search for lower electronic states, magnetic ones included. The values in HSE06-D3(BJ), rev-vdW-DF2, RPBE and ωB97M-V are such single points on r²SCAN+rVV10's structures, and not those methods' own minima or saddles. RPBE has no dispersion term, so can put a state that dispersion binds, as it does a large adsorbed molecule, far too high.", "search": "Each changed surface was searched with the potential PET-MAD-S 1.6, learned from r²SCAN without spin, with D3(BJ) added, in 480 relaxations from random starts, short hot dynamics, ligands placed anew and hops of anions. Only forms in which every ligand is whole and bonded to the reacting atom, and no other metal atom has moved by over 1.6 Å, were counted. Those counts include a deeper search, from new starts and with more moves of anions, for the surface without its Al atom and 3 F. The vacancy was also searched without the limit on moves, which gained 0.1 eV at most. Molecules' shapes and spins were searched with the learned potential OrbMol-v2. DFT relaxed the lowest one or few of each, and its own lowest is given. A lower form may exist."}, "known_errors": ["This sort of step hasn't been checked against measurements on surfaces.", "A search with twice the effort and another seed led DFT to a form of one of the changed surfaces over 0.1 eV lower in 11 of 46 repeated cases (by up to 1.33 eV). Those repeats were made without any deeper search. On halides, slabs with 1.5 to 2.1 times the atoms changed 12 cases' energies by 0.076 eV on average (2.1% of their mean size), and by at most 0.22. VASP, on the same structures and where it found the same total moments, changed 26 cases' energies by 0.035 eV on average (1.3% of their mean size), and by at most 0.18. A finer k-mesh changed 24 cases' energies by 0.007 eV on average (0.2% of their mean size), and by at most 0.08.", "With two or more ligands on the atom, one search alone can miss a far lower form. ", "Molecules and crystals passed our check of the changes between like cases, against measured or tabulated enthalpies, which include the vibrations that these energies lack. r²SCAN+rVV10's mean errors, with their shares of the enthalpies' mean size, were 0.17 eV (5%) for 19 sublimations of halides, 0.10 eV (9%) for 13 gaseous dimers and adducts, 0.31 eV (33%) for 9 gas reactions that each exchange two to four F for Cl (half of it from InF₃ alone) and 0.33 eV (35%) for 4 reactions that form gaseous acetylacetonates. In the first two groups its values mostly lie above the enthalpies. On r²SCAN+rVV10's structures the four shares were 4, 8, 50 and 52% in HSE06-D3(BJ); 11, 10, 39 and 46% in rev-vdW-DF2; 43, 42, 41 and 53% in RPBE; 4, 5, 35 and 24% in ωB97M-V.", "Energies are electronic ones, extrapolated to no smearing, with no zero-point, thermal or entropy terms and no spin–orbit coupling. They hold for this slab and coverage, and the slab's size wasn't varied for this case.", "These are differences between minima. No barrier was calculated, nor any decomposition of the ligands, and each gas is the one written molecule, though some would condense or form larger ones."], "doubts": ["Its metal atoms are sixfold, under a closed layer of bridging F, so it's probably far less reactive than a rough fluorinated surface."], "values": [{"quantity": "energy for the atom to leave as its plain halide", "definition": "[the starting surface] → [the surface without its Al atom and 3 F] + AlF₃", "eV": {"r²SCAN+rVV10": 4.86, "HSE06-D3(BJ)": 4.6, "rev-vdW-DF2": 4.01, "RPBE": 2.45, "ωB97M-V": 4.67}, "agreement": "The 4 methods with dispersion agree on the sign, and span 0.85 eV, or 17% of r²SCAN+rVV10's value. RPBE, without dispersion, has the same sign as r²SCAN+rVV10."}, {"quantity": "energy of the whole removal from this site", "definition": "[the starting surface] + 2 N₂H₄ → [the surface without its Al atom and 3 F] + AlF₃(N₂H₄)₂", "eV": {"r²SCAN+rVV10": 1.82, "HSE06-D3(BJ)": 1.79, "rev-vdW-DF2": 1.32, "RPBE": 0.33, "ωB97M-V": 1.82}, "agreement": "The 4 methods with dispersion agree on the sign, and span 0.50 eV, or 27% of r²SCAN+rVV10's value. RPBE, without dispersion, has the same sign as r²SCAN+rVV10."}], "notes": ["In 144 relaxations, from the site as it was prepared, the potential found no minimum for the Al atom with 1 N₂H₄ on it, or for a state on the way to it. Most often a ligand was no longer bonded to the reacting atom. So the values that need it aren't given.", "In 144 relaxations, from the site as it was prepared, the potential found no minimum for the Al atom with 2 N₂H₄ on it, or for a state on the way to it. Most often a ligand was no longer bonded to the reacting atom. So the values that need it aren't given."], "states": {"about": "All of these are r²SCAN+rVV10's, unless a key names another method. An atom's number is its place in the cell, and a bonded neighbour is any atom within about 1.3 times the sum of the covalent radii. A slab's gap and edges are those of the whole thin slab at its k-points, surface states and underside included, so they aren't the material's own. Where a molecule has no bound empty level, its LUMO is a state of its box. The dipole is the whole cell's, and is positive where its positive end is on top. Numbers differ from state to state. Positions are those of the reacting atom, its ligands and their bonded neighbours, or of the atoms around a vacancy, with the vacuum along +z.", "each": [{"state": "the starting surface", "formula": "Al₄₂O₄₂F₄₂", "bonded_neighbours_Å": {"Al104": "F113 1.76, F116 1.76, F120 1.76, O79 1.92, O74 1.92, O73 1.92"}, "bonds_that_tie_it_to_the_surface_Å": {"Al104": [1.76, 1.76, 1.76, 1.92, 1.92, 1.92]}, "bader_charges_e": {"Al104": 2.62}, "gap_eV": {"r²SCAN+rVV10": 7.71, "HSE06-D3(BJ)": 8.7}, "band_edges_from_the_vacuum_eV": {"r²SCAN+rVV10": {"highest_filled": -9.32, "lowest_empty": -1.61}, "HSE06-D3(BJ)": {"highest_filled": -10.19, "lowest_empty": -1.5}}, "dipole_e_Å": -0.04, "positions_Å": "O73 1.11 0.96 10.24; O74 0.28 -1.44 10.24; O79 -1.39 0.48 10.24; Al104 0.00 0.00 11.48; F113 1.52 -0.31 12.31; F116 -1.03 -1.15 12.31; F120 -0.49 1.47 12.31"}, {"state": "N₂H₄", "formula": "N₂H₄", "other_starts_relaxed_by_dft_lie_higher_by_eV": [0.12], "bader_charges_e": {"N1": -0.69}}, {"state": "the surface without its Al atom and 3 F", "formula": "Al₄₁O₄₂F₃₉", "bonded_neighbours_Å": {"O74": "Al96 1.75, Al70 1.79, Al62 1.88", "O79": "Al92 1.75, Al69 1.79, Al62 1.88", "O73": "Al95 1.75, Al67 1.79, Al62 1.88", "Al96": "O74 1.75, O78 1.82, O83 1.86, F112 1.85, F118 1.86", "Al92": "O79 1.75, O76 1.82, O82 1.86, F106 1.85, F116 1.86", "Al95": "O73 1.75, O81 1.82, O88 1.86, F115 1.85, F111 1.86", "F116": "Al103 1.78, Al92 1.86", "F111": "Al99 1.78, Al95 1.86"}, "gap_eV": {"r²SCAN+rVV10": 6.72, "HSE06-D3(BJ)": 7.78}, "dipole_e_Å": 0.28, "positions_Å": "O73 7.45 11.89 10.23; O74 6.58 9.39 10.23; O79 4.84 11.39 10.23; Al92 4.46 12.93 10.98; Al95 8.96 11.46 10.98; Al96 5.44 8.29 10.98; F111 8.82 12.80 12.26; F116 3.37 12.13 12.26"}, {"state": "AlF₃(N₂H₄)₂", "formula": "AlN₄H₈F₃", "bonded_neighbours_Å": {"Al1": "F4 1.69, F3 1.69, F2 1.70, N5 2.03, N11 2.06"}, "bader_charges_e": {"Al1": 2.6, "F2": -0.89, "F3": -0.89, "F4": -0.89, "N5": -0.84, "N11": -0.83}, "homo_lumo_gap_eV": {"r²SCAN+rVV10": 5.85, "HSE06-D3(BJ)": 6.43}, "positions_Å": "Al1 8.06 10.10 8.36; F2 8.03 9.86 6.67; F3 6.67 10.59 9.19; F4 9.51 9.86 9.19; N5 8.60 12.03 8.04; N6 9.88 12.17 7.32; H7 8.70 12.56 8.90; H8 7.92 12.56 7.49; H9 10.51 11.59 7.88; H10 9.73 11.62 6.48; N11 7.49 8.14 8.64; N12 7.96 7.23 7.63; H13 6.47 8.15 8.73; H14 7.87 7.83 9.53; H15 7.96 7.76 6.76; H16 7.30 6.46 7.53"}, {"state": "AlF₃", "formula": "AlF₃", "bonded_neighbours_Å": {"Al1": "F4 1.63, F3 1.63, F2 1.63"}, "bader_charges_e": {"Al1": 2.6, "F4": -0.87}}]}, "run_times": ["r²SCAN+rVV10 relaxation in our DFT code, with the learned potential PET-MAD choosing the steps, 3 runs (122 to 126 atoms): 31 to 53 s each on 16 vCPUs (AMD EPYC).", "r²SCAN+rVV10 single point in our DFT code, with a search for lower electronic states, 3 runs (122 to 126 atoms): 44 to 105 s each on 16 vCPUs (AMD EPYC, Intel Xeon).", "search for low forms with the learned potential PET-MAD and D3(BJ), 5 runs (122 to 126 atoms): 612 to 4,270 s each on 16 vCPUs (AMD EPYC, Intel Xeon).", "search for low forms with the learned potential PET-MAD and D3(BJ) (126 atoms): 1,660 s on 32 vCPUs (Intel Xeon).", "rev-vdW-DF2 single point in our DFT code, with a search for lower electronic states, 3 runs (122 to 126 atoms): 33 to 85 s each on 16 vCPUs (AMD EPYC, Intel Xeon).", "RPBE single point in our DFT code, with a search for lower electronic states, 3 runs (122 to 126 atoms): 27 to 36 s each on 16 vCPUs (AMD EPYC).", "HSE06-D3(BJ) single point in our DFT code, with a search for lower electronic states, 3 runs (122 to 126 atoms): 11 to 13 s each on one H200.", "ωB97M-V single point in our DFT code, with a search for lower electronic states, 3 runs (122 to 126 atoms): 25 to 26 s each on one H200.", "search for a molecule's low forms with the learned potential OrbMol-v2, 3 runs (4 to 16 atoms): 19 to 56 s each on 8 vCPUs (AMD EPYC, Intel Xeon).", "r²SCAN+rVV10 relaxation of a molecule in our DFT code, with the learned potential OrbMol-v2 choosing the steps, 4 runs (4 to 16 atoms): 13 to 45 s each on 16 vCPUs (AMD EPYC).", "r²SCAN+rVV10 single point of a molecule in our DFT code, with a search for lower electronic states, 4 runs (4 to 16 atoms): 27 to 52 s each on 8 vCPUs (AMD EPYC).", "rev-vdW-DF2 single point of a molecule in our DFT code, with a search for lower electronic states, 3 runs (4 to 16 atoms): 18 to 68 s each on 8 vCPUs (AMD EPYC, Intel Xeon).", "RPBE single point of a molecule in our DFT code, with a search for lower electronic states, 3 runs (4 to 16 atoms): 10 to 28 s each on 8 vCPUs (AMD EPYC).", "HSE06-D3(BJ) single point of a molecule in our DFT code, with a search for lower electronic states, 2 runs (4 to 6 atoms): 20 to 21 s each on 8 vCPUs (AMD EPYC).", "ωB97M-V single point of a molecule in our DFT code, with a search for lower electronic states, 2 runs (4 to 6 atoms): 63 to 74 s each on 8 vCPUs (AMD EPYC).", "HSE06-D3(BJ) single point of a molecule in our DFT code, with a search for lower electronic states (16 atoms): 10 s on one H100.", "ωB97M-V single point of a molecule in our DFT code, with a search for lower electronic states (16 atoms): 17 s on one H100."]}